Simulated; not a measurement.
{"formula": "Pd2Au5In4", "space_group": "P2/m", "property": "plasma frequency and Fermi velocity", "method": {"name": "r²SCAN", "program": "The DFT code and BoltzTraP2 26.3.1", "known_error": "In our tests on 28 metals, its plasma frequencies missed the measured ones by 13% in the median and were mostly too high, most of all in the magnets Fe and FeSn, at 1.7 and 2.6 times the measured."}, "notes": ["BoltzTraP2 interpolated the bands from 5612 irreducible k-points. The sums over the Fermi surface are at 300 K, without spin–orbit coupling. The plasma frequency is Drude's, unscreened. All electrons are taken to have one mean free path λ, which isn't calculated. Correlations that make electrons heavier are left out."], "structure": {"cell": {"a": 7.328, "b": 3.061, "c": 9.198, "beta": 92.61}, "sites": [["Pd", "2m", 0.4199, 0, 0.3563], ["Au", "1a", 0, 0, 0], ["Au", "2m", 0.0351, 0, 0.3281], ["Au", "2m", 0.3206, 0, 0.8554], ["In", "2n", 0.2618, 0.5, 0.5722], ["In", "2n", 0.3056, 0.5, 0.1246]], "relaxed_in": "r²SCAN", "starting_structure": "a calculated one from the Alexandria database"}, "values": {"plasma_frequency_eV": 5.49, "rms_fermi_velocity_1e5_m_per_s": 9.69, "resistivity_times_mean_free_path_1e-16_ohm_m2": 16.5, "lowest_plasma_frequency_eV": 5.06, "highest_plasma_frequency_eV": 5.91, "resistivity_times_mean_free_path_along_best_axis_1e-16_ohm_m2": 13.6, "resistivity_times_mean_free_path_along_worst_axis_1e-16_ohm_m2": 20.1}, "ground_state": {"method": "r²SCAN", "program": "dft", "energy_above_hull_meV_per_atom": 59, "magnetic_order": "none"}, "notes_on_the_results": {"notes": ["The plasma frequency is 5.91 eV along b, 5.46 at 14° from the normal to the bc plane and 5.06 at 14° from c, with a root mean square of 5.49. On their own k-mesh, these sums have 0.23 states per eV and atom at the Fermi level.", "The resistivity times λ is 13.6 × 10⁻¹⁶ Ω m² along b, 17.1 at 9° from the normal to the bc plane and 20.1 at 9° from c, with a harmonic mean of 16.5."]}, "run_times": {"this_property": ["r²SCAN single point with band energies, 16 runs (11 atoms, 216 k-points): from 13 s (bands at 276 k-points) to 45 s (bands at 935 k-points) on 16 vCPUs, summing to 7.5 min.", "BoltzTraP2, band interpolation and Boltzmann transport, 4 runs (11 atoms): from 7 s (5 bands, 105 irreducible k-points) to 24 s (8 bands, 1,984 irreducible k-points) on 4 vCPUs (Intel Xeon), summing to 55 s.", "BoltzTraP2, band interpolation and Boltzmann transport (11 atoms, 8 bands, 5,612 irreducible k-points): 79 s on 32 vCPUs (AMD EPYC).", "Together these used 2.8 vCPU-hours."]}}